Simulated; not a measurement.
{"formula": "Li8IrO6", "space_group": "R-3", "property": "relaxed structure and formation energy", "method": {"name": "r²SCAN", "program": "Our DFT code, and our DFT code for spin–orbit coupling, in r²SCAN's locally collinear form", "known_error": "On oxides and halides in our tests, it missed measured formation enthalpies by 0.07 eV per atom and volumes by 1% on average. Its competing phases and elements may have used one too. Put on one zero, their energies agreed within 0.13 meV per atom in nine of ten, but about one magnetic run in fifty ended in another state."}, "notes": ["A learned potential took the relaxation's first steps, and DFT finished it. No distortion of lower symmetry was looked for, except any that an order of spins or orbitals brings, so the crystal may be unstable against one.", "The values with spin–orbit coupling rest on a further run, with no atom moved and the spins started along c. All the others leave it out. In our tests on six compounds, our DFT code and VASP differed by 0.01 eV per atom on average in the coupling's effect on the formation energy.", "The hull is built from a list of measured and predicted phases of these elements, in the same method. Most of those were relaxed by a learned potential and then loosely by DFT, which in a few left the potential's cell as it was.", "In our tests the cohesive energies of 22 transition metals missed by 0.4 eV per atom on average, and a compound carries its elements' errors in proportion.", "A label such as Li1 counts that element's sites, in the structure's order.", "The formation energy is relative to bcc Li, fcc Ir and O₂ molecules.", "Our list of phases has no other structure of this formula, so none was compared.", "Its gap is called direct or indirect in the zone of the magnetic cell, which is twice as large as the crystal's primitive cell and folds its bands.", "The magnetic orders were compared without spin–orbit coupling, which is strong on Ir, and can change which is lowest.", "r²SCAN can choose the wrong magnetic order, or give one to a crystal that really has none."], "caution": "Some of these results are doubtful; see the notes after them.", "structure": {"cell": {"a": 5.387, "c": 14.914}, "sites": [["Li", "6c", 0, 0, 0.3415], ["Li", "18f", 0.0159, 0.3676, 0.8827], ["Ir", "3a", 0, 0, 0], ["O", "18f", 0.0106, 0.3158, 0.0801]], "relaxed_in": "r²SCAN", "before_relaxation": {"source": "a calculated one from the Materials Project", "space_group": "R-3", "cell": {"a": 5.392, "c": 14.897}, "sites": [["Li", "6c", 0, 0, 0.3413], ["Li", "18f", 0.0158, 0.3677, 0.8828], ["Ir", "3a", 0, 0, 0], ["O", "18f", 0.0107, 0.3171, 0.0802]]}}, "values": {"formation_energy_eV_per_atom": -1.804, "energy_above_hull_meV_per_atom": 13, "cohesive_energy_eV_per_atom": 4.26, "band_gap_eV": 0.27, "gap_is_direct": false, "least_direct_gap_eV": 0.31, "density_g_per_cm3": 4.57, "volume_Å3_per_atom": 8.33, "magnetic_order": "antiferromagnetic", "kind_of_order_is_decided_in_this_method": true, "net_moment_μB_per_formula_unit": 0.0, "formation_energy_with_spin_orbit_eV_per_atom": -1.821, "band_gap_with_spin_orbit_eV": 0.51, "dimensions_of_bonding": 3, "is_polar": false, "nearest_neighbours_Å": {"Li–O": 1.87, "Ir–O": 2.06}, "neighbours": {"Li1": "6 O (3 at 2.11 and 3 at 2.31 Å) [LiO₆ octahedron, angles 82 to 96°]", "Li2": "4 O at 1.87 to 2.03 Å [LiO₄ tetrahedron, angles 99 to 123°]", "Ir": "6 O at 2.06 Å [IrO₆ octahedron]", "O": "6 Li at 1.87 to 2.31 Å and 1 Ir at 2.06 Å"}, "shortest_distances_of_other_pairs_Å": {"Li–Li": 2.32, "Li–Ir": 2.61}, "lowest_mixture_of_other_formulas": [{"formula": "Li2O", "space_group": "Fm-3m", "share_of_atoms": 0.56, "formation_energy_eV_per_atom": -1.982, "structure_is_from": "the Materials Project"}, {"formula": "Li3IrO4", "space_group": "C2/m", "share_of_atoms": 0.427, "formation_energy_eV_per_atom": -1.658, "structure_is_from": "OQMD"}, {"formula": "Ir", "share_of_atoms": 0.013}], "energy_above_that_mixture_meV_per_atom": 13}, "notes_on_the_results": {"notes": ["Through its 6 O, Li1 shares edges with 9 Li and 3 Ir, and corners with 12 Li (Li–O–Li 120 to 162°). Through its 4 O, Li2 shares edges with 5 Li and 1 Ir, and corners with 10 Li (Li–O–Li 100 to 162°) and 2 Ir. Through its 6 O, Ir shares edges with 12 Li, and corners with 12 Li.", "The relaxed crystal is itself among the listed phases, one from the Materials Project, and the Materials Project or the COD lists a sample in its space group.", "Without a U, the gap in r²SCAN of a compound with moments on an open d shell can be several times too narrow.", "Spin–orbit coupling takes its largest spin moment from 0.51 to 0.03 μB.", "The two runs' gaps are 0.53 eV with the coupling and 0.29 eV without it, and the gap that is given adds that change to the ground state's own. The spins' common axis was held where it started, and another may be lower in energy.", "With spin–orbit coupling, Ir's spin density can point many ways within each atom, and r²SCAN has no unique form for that. The run with it takes the locally collinear form, which follows the spin's direction at each point. The gap and Ir's spin can depend strongly on that choice, and on the code. The projected form, which is our DFT code's default and takes only the spin along one axis, tends to give narrower gaps, and the multicollinear form wider ones. None is known to be the most accurate. We haven't tested this form's energies or densities of states against another code."]}, "run_times": {"relaxation_and_ground_state": ["Our DFT code, r²SCAN single point, 2 runs (15 atoms): 8 s (320 k-points, light settings) and 11 s (98 k-points, spin-polarised) on 4 vCPUs (AMD EPYC).", "Our DFT code, r²SCAN single point, 9 runs (spin-polarised): from 4 s (30 atoms, 196 k-points, light settings) to 36 s (30 atoms, 200 k-points, light settings) on 16 vCPUs, summing to 2.2 min.", "Our DFT code, r²SCAN relaxation (15 atoms, 7×7×7 k-mesh, spin-polarised, 6 steps): 13 s on 16 vCPUs (AMD EPYC).", "Our DFT code, r²SCAN single point with band energies, 2 runs (30 atoms, 400 k-points, spin-polarised): 39 s (bands at 67 k-points) and 69 s (bands at 276 k-points) on 16 vCPUs (AMD EPYC).", "Our DFT code, r²SCAN single point with band energies (30 atoms, 60 k-points, bands at 14 k-points, spin-polarised): 71 s on 4 vCPUs (Intel Xeon).", "Our DFT code, r²SCAN+SOC single point with band energies (30 atoms, 60 k-points, bands at 14 k-points, with a search for the band edges over many further k-points): 8.2 min on 4 vCPUs (Intel Xeon).", "Together these used 1.8 vCPU-hours."]}}